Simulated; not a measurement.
{"formula": "Cs4P3", "space_group": "Cmcm", "property": "refractive index and optical absorption", "method": {"name": "r²SCAN+rVV10 by independent particles, moved to HSE06's gap, without excitons, local fields, phonons or spin–orbit coupling", "program": "dft", "known_error": "We have no test on magnets, and in our tests on 54 other crystals with direct gaps over 1.2 eV, it missed the refractive index measured below the gap by 3% on average."}, "notes": ["In a magnet one shift for all transitions is crude, and those within an ion's own shell, which colour many such crystals, are missing. Local fields, which are strong in a molecule or a molecular ion, would lower the index most along its bonds, and can halve the birefringence.", "The onsets share the error of HSE06's gap. We have no test on such magnets, and in our tests on 44 magnetic insulators of 3d metals HSE06 missed the measured gap by 0.7 eV on average.", "Coordinates of k are in the reciprocal axes of the conventional cell.", "The remaining notes are on the crystal's structure and ground state.", "r²SCAN+rVV10 can choose the wrong magnetic order, or give one to a crystal that really has none."], "caution": "Some of these results are doubtful; see the notes after them.", "values": {"refractive_index_at_long_wavelengths": 2.71, "electronic_permittivity": 7.46, "refractive_index_at_589_nm": 2.55, "refractive_index_at_589_nm_by_polarisation": {"along a": 2.15, "along b": 2.49, "along c": 3.0}, "birefringence_at_long_wavelengths": 0.736, "birefringence_at_589_nm": 0.842, "abbe_number": null, "onset_of_direct_absorption_at_1_per_μm_eV": 1.01, "onset_above_band_gap_eV": 0.17, "onset_of_direct_absorption_at_10_per_μm_eV": 1.01, "direct_absorption_at_589_nm_per_μm": 7.4, "efficiency_of_an_ideal_solar_cell_0.5_μm_thick_by_direct_absorption_percent": 21.1}, "structure": {"cell": {"a": 5.536, "b": 12.06, "c": 15.305}, "sites": [["Cs", "4a", 0, 0, 0], ["Cs", "4c", 0, 0.0207, 0.25], ["Cs", "8f", 0, 0.3134, 0.1145], ["P", "4c", 0, 0.7159, 0.25], ["P", "8f", 0, 0.3739, 0.6264]], "relaxed_in": "r²SCAN+rVV10", "starting_structure": "a guess, made by putting other elements into another crystal's structure, and relaxing or resizing it with learned potentials"}, "ground_state": {"method": "r²SCAN+rVV10", "program": "dft", "energy_above_hull_meV_per_atom": 1, "magnetic_order": "antiferromagnetic"}, "notes_on_the_results": {"notes": ["Every transition is moved up by 0.42 eV, which makes the least direct gap 1.01 eV, as in HSE06. The band gap in HSE06 is 0.85 eV, and without phonons nothing is absorbed between the two.", "The transition across r²SCAN+rVV10's least direct gap, at a point near k = (0.28, 0.03, 0.05), is weak: its Kane energy 2|p|²/m is 0.18 eV, as a mean over polarisations (0.54 along a, 0.01 along b and 0.00 along c). The first transition at that point whose mean Kane energy is 1 eV or more lies 2.07 eV higher. But absorption is strong just above that gap, so the transition across the least direct gap doesn't describe the edge.", "Up to 8 eV, the mean ε₂, smoothed by 0.1 eV, has 5 peaks, of which the lowest in energy and the most prominent are 9.6 at 1.1 eV, 2.8 at 2.2 eV, 6.2 at 3.7 eV and 5.2 at 5.8 eV.", "Light of 589 nm lies above the direct gap, so the index there is the real part of a complex one, which we haven't tested and which can change fast with the wavelength. The mean index rises by 0.0788 from 656 to 486 nm, for an Abbe number of 19.7, which doesn't count, since the crystal absorbs at or near those wavelengths.", "The mean indices, the absorption, its onsets and the efficiency are from n and k averaged over the three principal polarisations, whose permittivities are the eigenvalues of the complex tensor. The electronic permittivity is the mean of those eigenvalues in the static limit, and so needn't be the mean index squared. At 589 nm the three polarisations have indices of 2.15, 2.49 and 3.00, and coefficients 4πk/λ of 2.7, 1.3 and 18 per μm. Where the polarisations differ much, a real film or powder can be far from their mean, depending on its grains' size and orientation.", "Sunlight (AM1.5G) offers 52.3 mA/cm² above the band gap of 0.85 eV, of which a film 500 nm thick on a mirror, with no reflection at its front, absorbs 41.1 by direct transitions. With only the radiative loss of a perfect absorber with that gap, a film's efficiency would be 21.1%.", "The remaining notes are on the crystal's structure and ground state.", "In r²SCAN+rVV10, a gap as narrow as this crystal's is often half the real one, or less."]}, "run_times": {"this_property": ["HSE06 single point with band energies (14 atoms, 24 k-points, bands at 6 k-points, spin-polarised): 52 s on 32 vCPUs (Intel Xeon).", "r²SCAN+rVV10 single point with independent-particle optics (14 atoms, 80 k-points, 40-point k-mesh for the optics, 138 bands, k·p interpolation between the k-points, spin-polarised): 1.8 min on 16 vCPUs (Intel Xeon).", "r²SCAN+rVV10 single point with independent-particle optics (14 atoms, 80 k-points, 1 k-point for the optics, 24 empty bands, spin-polarised): 44 s on 16 vCPUs (AMD EPYC).", "Together these used 68 vCPU-minutes."]}}